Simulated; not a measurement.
{"formula": "InN", "space_group": "P6_3mc", "property": "a dopant's or impurity's charge states, levels and formation energy", "of": {"defect": "Sn on In's site"}, "series": ["Guests on In's site in InN (P6_3mc)", "Sn on In's site in different crystals"], "results": {"r²SCAN": {"method": {"name": "r²SCAN supercell at one k-point, searched from several starting structures in PBEsol, corrected for its size, and set against HSE06's band edges, with the energies of the states that are stable or nearly so from a larger supercell of 140 atoms at four k-points", "program": "VASP 6.6.1 for the supercells and the alignment of the band edges, and our DFT code for the host's permittivities, gap in HSE06 and competing phases, with our own scripts for the search, the relaxations and the size correction", "known_error": "As it's run here, 16 levels of single donors were 0.12 eV from measured ones on average, or 39% of their mean depth. It gave no value for 4 more, which may be the harder ones. For impurities of all sorts it missed our pass mark in Ge, since it lacked over a fifth of the levels and it often mistook the change from one guest to another: 29 levels were 24% of the gap off on average, and mostly too high. The tests of the method as it's run here weren't blind: the calculation, and our rules for which values count, were refined after results on those cases had been seen, though nothing was fitted to them. With earlier builds and no larger supercell, a blind test missed our pass mark on 20 donors, whose depths were 0.15 eV from measured ones on average (75% of the mean depth). Formation energies were checked only for 8 interstitial 3d metals in Si, and were 0.43 eV (16%) from measured ones on average, and mostly too low.", "formation_energies": "They are VASP's, all lowered by 0.01 eV, which is our DFT code's difference from it on single points at a charge of +1, each with its own elements. That is because VASP's PAW files here are lighter."}, "values": {"host_band_gap_in_HSE06_eV": 0.68, "stable_charges": [1, 0], "further_charges_may_be_stable": true, "transition_levels": [{"charges": "+1/0", "rests_on": "a hydrogen-like model with r²SCAN's band mass", "above_valence_band_eV": 0.67, "below_conduction_band_eV": 0.01, "kind": "shallow donor"}], "formation_energy_with_fermi_level_at_valence_band_top_eV": {"+1": -1.44, "0": -0.76}, "formation_energy_with_fermi_level_in_mid_gap_eV": -1.1, "growth_for_these_energies": {"chemical_potentials_from_elements_at_0_K_eV": {"Sn": 0.0, "In": 0.0}, "in_equilibrium_with": ["elemental In", "elemental Sn"]}}, "bader_charges": {"method": "Bader's partition of r²SCAN's density in our DFT code, on VASP's structures and spins, in units of e. They are usually much smaller than formal charges.", "by_the_cell's_charge": {"+1": {"guest": 2.0, "atom_that_it_replaces": 1.55, "nearest_neighbours": [{"element": "N", "count": 4, "mean_charge": -1.56, "in_the_perfect_crystal": -1.55}]}}}, "second_code": {"method": "Our DFT code repeated the stable states in r²SCAN as single points on VASP's structures and spins, with its own PAW files and its own energies of the elements. It then searched each for a lower electronic state, with the spin free and the atoms held. The structures, the band edges, any change in a larger supercell and any hydrogen-like estimate are taken from the first calculation, so those aren't checked.", "formation_energy_from_the_elements_in_mid_gap": {"VASP_eV": -1.08, "dft_eV": -1.1, "difference_as_percent": -1.3}, "search_by_charge": {"+1": "It found no state more than 0.05 eV lower."}}}, "HSE06": {"method": {"name": "HSE06 supercell at one k-point, with the atoms relaxed from where r²SCAN left them after a search in PBEsol, and corrected for its size, with r²SCAN's changes of energy in a larger supercell of 140 atoms at four k-points", "program": "Our DFT code, after the semilocal runs in VASP 6.6.1, with our own scripts for the search, the relaxations and the size correction", "known_error": "As it's run here, 19 levels of single donors were 0.10 eV from measured ones on average, or 32% of their mean depth. It gave no value for 1 more, which may be the harder ones. For impurities of all sorts it missed our pass mark in Ge, since it lacked over a fifth of the levels and it often mistook the change from one guest to another: 30 levels were 24% of the gap off on average, and mostly too high. The tests of the method as it's run here weren't blind: the calculation, and our rules for which values count, were refined after results on those cases had been seen, though nothing was fitted to them. With an earlier build of VASP, no larger supercell and the atoms held, a blind test missed our pass mark on 20 donors, whose depths were 0.13 eV from measured ones on average (59% of the mean depth)."}, "values": {"host_band_gap_eV": 0.68, "stable_charges": [1, 0], "further_charges_may_be_stable": true, "transition_levels": [{"charges": "+1/0", "rests_on": "a hydrogen-like model with r²SCAN's band mass", "above_valence_band_eV": 0.68, "below_conduction_band_eV": 0.0, "kind": "shallow donor"}]}}, "DD-RSH-CAM": {"method": {"name": "DD-RSH-CAM supercell at one k-point, with the atoms relaxed from where r²SCAN left them after a search in PBEsol, and corrected for its size, with r²SCAN's changes of energy in a larger supercell of 140 atoms at four k-points", "program": "Our DFT code, after the semilocal runs in VASP 6.6.1, with our own scripts for the search, the relaxations and the size correction", "known_error": "As it's run here, 20 levels of single donors were 0.15 eV from measured ones on average, or 50% of their mean depth, and mostly too deep. For impurities of all sorts it missed our pass mark in Ge, since it lacked over a fifth of the levels and it often mistook the change from one guest to another: 30 levels were 23% of the gap off on average, and mostly too high. The tests of the method as it's run here weren't blind: the calculation, and our rules for which values count, were refined after results on those cases had been seen, though nothing was fitted to them. With an earlier build of VASP, no larger supercell and the atoms held, a blind test missed our pass mark on 17 donors, whose depths were 0.19 eV from measured ones on average (79% of the mean depth)."}, "values": {"host_band_gap_eV": 0.68, "stable_charges": [1, 0], "further_charges_may_be_stable": true, "transition_levels": [{"charges": "+1/0", "rests_on": "a hydrogen-like model with r²SCAN's band mass", "above_valence_band_eV": 0.68, "below_conduction_band_eV": 0.0, "kind": "shallow donor"}]}}}, "agreement": "The functionals r²SCAN, HSE06 and DD-RSH-CAM agree that this defect can turn positive (a donor level), and that it is stable at a charge of +1 and 0. A level counts here however deep it is, and needn't dope the crystal. Further charges may be stable in each. The one level that can be compared is (+1/0): r²SCAN, HSE06 and DD-RSH-CAM make it shallow by the same hydrogen-like model, and differ by 1% of the gap. These results aren't independent: the hybrids start from r²SCAN's structures and spins, or from each other's, and try no other charge, and r²SCAN takes HSE06's band edges.", "formation_energy_from_the_elements_in_mid_gap": {"about": "The guest comes from its element at 0 K, and any atom that it replaces returns to its own, so no compound limits their chemical potentials. The Fermi level is in the middle of HSE06's gap, and each method has its own lowest charge there. The elements have r²SCAN's structures and magnetic orders in each method, but for weak moments and moves worth under 0.05 eV, and any change that r²SCAN found in a larger supercell is added in each. Unless it's noted otherwise, the r²SCAN and rev-vdW-DF2 values are VASP's, shifted by our DFT code's difference from it on single points in r²SCAN. The HSE06 value comes from the same code and supercells as its levels, with no dispersion forces. The rev-vdW-DF2 value comes from single points in VASP on r²SCAN's structures and spins, at each charge within 0.5 eV of the lowest in r²SCAN. HSE06's and rev-vdW-DF2's formation energies haven't been checked against measurements.", "r²SCAN": {"program": "VASP, shifted towards our DFT code", "charge": 1, "energy_eV": -1.1}, "HSE06": {"program": "our DFT code", "charge": 1, "energy_eV": -1.16, "by_charge_with_fermi_level_at_valence_band_top_eV": {"+1": -1.5}}, "rev-vdW-DF2": {"program": "VASP, shifted towards our DFT code", "charge": 1, "energy_eV": -1.21}, "agreement": {"on_the_sign": "they agree", "spread_eV": 0.11, "spread_as_percent_of_the_mean_size": 10}}, "explaining_quantities": {"about": "These are for the first supercell, and the charges that came out stable, except those whose energy is only an estimate. Each functional relaxes from the last one's structure, and stops once it's predicted to gain under 8 meV more (16 in r²SCAN, after its first step), so distances may be a few hundredths of an Å off its own minimum, or still the last one's. One k-point can split bonds that should be equal, by as much as 6% for a soft centre in a narrow gap, and so a splitting of that size doesn't show a real distortion. A guest's move off its site may be false too. Orbitals are Kohn–Sham ones at the supercell's one k-point, which misses the band edges, and count from that functional's own valence-band top with no correction for the cell's charge, so they aren't transition levels. The nearest atoms needn't all be bonded.", "host_band_edges_on_r²SCAN's_structure_with_the_mean_potentials_aligned": {"r²SCAN": {"valence_band_top_eV": 0.0, "conduction_band_bottom_eV": 0.08}, "HSE06": {"valence_band_top_eV": -0.49, "conduction_band_bottom_eV": 0.19}}, "host_static_permittivity_in_HSE06_principal_values": [12.0, 12.0, 13.5], "r²SCAN": {"moments_and_shares": "within VASP's atomic spheres", "nearest_atoms_of_the_replaced_atom_Å": {"N": [2.16, 2.16, 2.16, 2.17]}, "by_charge": {"+1": {"nearest_atoms_Å": {"N": [2.09, 2.09, 2.09, 2.09]}, "guest_off_its_site_Å": 0.0, "largest_move_of_a_host_atom_Å": 0.07, "the_cell's_moment_μB": 0, "highest_filled_orbital": {"eV": -0.17, "percent_on_the_guest": 0}, "lowest_empty_orbital": {"eV": 1.29, "percent_on_the_guest": 2}}}}, "HSE06": {"moments_and_shares": "Hirshfeld's and Voronoi's, in our DFT code", "nearest_atoms_of_the_replaced_atom_Å": {"N": [2.16, 2.16, 2.16, 2.17]}, "by_charge": {"+1": {"no_atom_moved_in_this_functional": true, "nearest_atoms_Å": {"N": [2.09, 2.09, 2.09, 2.09]}, "guest_off_its_site_Å": 0.0, "largest_move_of_a_host_atom_Å": 0.07, "the_cell's_moment_μB": 0, "highest_filled_orbital": {"eV": -0.22, "percent_on_the_guest": 0}, "lowest_empty_orbital": {"eV": 1.9, "percent_on_the_guest": 2}}}}, "DD-RSH-CAM": {"moments_and_shares": "Hirshfeld's and Voronoi's, in our DFT code", "nearest_atoms_of_the_replaced_atom_Å": {"N": [2.16, 2.16, 2.16, 2.17]}, "by_charge": {"+1": {"no_atom_moved_in_this_functional": true, "nearest_atoms_Å": {"N": [2.09, 2.09, 2.09, 2.09]}, "guest_off_its_site_Å": 0.0, "largest_move_of_a_host_atom_Å": 0.07, "the_cell's_moment_μB": 0, "highest_filled_orbital": {"eV": -0.24, "percent_on_the_guest": 0}, "lowest_empty_orbital": {"eV": 2.07, "percent_on_the_guest": 1}}}}}, "structure": {"host": {"relaxed_in": "r²SCAN", "relaxed_by": "our DFT code", "cell": {"a": 3.547, "c": 5.722}, "sites": [["In", "2b", "1/3", "2/3", 0], ["N", "2b", "1/3", "2/3", 0.3794]], "starting_structure": "a measured one from the Crystallography Open Database"}, "defect_in_r²SCAN": {"supercell_vectors_Å": [[10.642, 0.0, 0.0], [5.321, 9.217, 0.0], [0.0, 0.0, 11.444]], "the_16_nearest_atoms_from_the_guest_by_charge_Å": {"+1": [["N", 0.0, 1.98, -0.67], ["N", 1.72, -0.99, -0.67], ["N", -1.71, -0.99, -0.67], ["N", 0.0, 0.0, 2.09], ["In", 0.0, 2.06, 2.86], ["In", 1.78, -1.04, 2.86], ["In", -1.79, -1.04, 2.86], ["In", -0.01, 2.04, -2.88], ["In", 1.77, -1.03, -2.88], ["In", -1.78, -1.03, -2.88], ["N", 0.0, -0.01, -3.55], ["In", -3.56, 0.01, 0.0], ["In", -1.77, -3.09, 0.0], ["In", -1.79, 3.08, 0.0], ["In", 1.79, 3.08, 0.0], ["In", 3.56, 0.01, 0.0]]}}}, "notes": {"on all the methods": ["Charges from +1 to −1 were calculated, in a supercell of 72 atoms whose images lie 10.6 Å apart. There, at one mean-value k-point, away from Γ, VASP relaxed 14 defect structures with PBEsol, and then, with r²SCAN, the best at each charge that the defect held. A relaxation stops, often at its first step in the second functional, once it is predicted to gain under 4 meV more in the first or 8 meV in the second (16 after its first step), and that gain is counted. One that runs out of steps may have up to 50 meV left. The size correction (after Kumagai and Oba) uses a static permittivity of 12.0 to 13.5 by axis, from our DFT code's perturbation theory with HSE06. That permittivity may not be converged. Of the structures in PBEsol, 4 began from random distortions, at a charge of +1. Where PBEsol left other forms near the best there, the lowest few were relaxed in r²SCAN too. That stage found no clearly lower state that is counted.", "At a charge of +1, it has 4 N at 2.09 Å, where In had 4 N at 2.16 Å.", "At a charge of −1 the extra electrons spread widely from each of the search's usual starting structures that settled in PBEsol, whose conduction band lies too low. So four distorted starting structures were relaxed again at a k-point where that band lies 1.12 eV higher. None gave a settled structure with those electrons localised in the gap. A DX centre isn't ruled out.", "With so narrow a gap in r²SCAN the bands are far from parabolic, so the band mass is rough, and so is a shallow level's depth.", "Only the nearest neighbours are listed, so longer bonds may be left out.", "Every value leaves out spin–orbit coupling.", "The host was relaxed with its symmetry kept. On a coarser k-mesh that both codes took, VASP's gap with the supercell's PAW files differs from our DFT code's in HSE06 by −0.010 eV (−1.4%), and in DD-RSH-CAM by +0.002 eV (+0.3%).", "DD-RSH-CAM's share of exact exchange comes from the electronic permittivity in HSE06, since r²SCAN nearly closes the gap, and wasn't made self-consistent. Fitted to the screening in the random-phase approximation on r²SCAN's bands, its inverse range is 1.35 Å⁻¹.", "The search can still miss a lower structure. In 91 settled defects of a random sample, twelve further random starting structures at each charge that they held lowered the least energy at some Fermi level by over 0.1 eV in 11, in r²SCAN's first supercell. The median of those falls was 0.4 eV (17% of the gap), and the largest 1.9 eV. Counting unstable charges too, 27 of 424 states fell by over 0.1 eV. This record's values include no such further random structures.", "To scale any error here, 0.1 eV is 15% of this crystal's gap in HSE06. The tests and other runs of ours that the methods' notes cite mostly used earlier builds of the programs."], "on r²SCAN": ["Its formation energy is below zero at every Fermi level, so either the crystal takes up this defect in bulk, or a competing phase that would limit it isn't listed.", "Aligned by the mean electrostatic potential, HSE06's valence-band top lies 0.49 eV below r²SCAN's, and its conduction-band bottom 0.11 eV above r²SCAN's, whose gap is 0.08 eV with the supercell's settings. Unless it is said below, a deep level stays put while those edges move, so its depth changes by that edge's shift.", "With r²SCAN, VASP also relaxed the states that are stable or nearly so in a larger supercell, of 140 atoms whose images lie 13.6 Å apart, and corrected them likewise. That changed their energies by −0.03 eV at +1. In that cell they and the perfect crystal were last relaxed with four k-points in place of one, which by itself changed their energies by up to 0.01 eV. The results include those changes, while the structures are the first cell's. Any other charge takes the change of the nearest one that was repeated. Counting from the valence-band top, the first cell alone gave (+1/0) shallow, under 0.01 eV from the conduction-band bottom by a hydrogen-like model.", "The level (+1/0) is shallow: no deeper state of its electron was found by a search that began in PBEsol, and a hydrogen-like model with a calculated band mass of 0.062 free-electron masses binds it by under 0.01 eV.", "By these energies the crystal can't form from N₂ at 1000 K and 1 bar (−1.03 eV for N), so the growth that needs the least of that gas is taken, whether or not it is the best.", "The chemical potentials rest on energies at 0 K in r²SCAN, by our DFT code, of the elements, the host and any competing phases, each relaxed within its symmetry and searched for lower magnetic states in small cells. Those phases were picked from lists of known and predicted crystals by earlier calculations and learned potentials' estimates, so one may have been missed. Unmeasured cells that seem to be only the host with a little of the guest weren't counted."], "on HSE06": ["Our DFT code then relaxed the perfect cell and two of the defect's structures in HSE06, on the same lattice. The perfect cell's atoms hardly moved. The valence-band top and the gap of 0.68 eV are HSE06's by our DFT code for the crystal's own cell, whose atoms were relaxed likewise, but on a k-mesh and with its symmetry kept. That hardly changed the gap.", "At each structure's end our DFT code searched for a lower electronic state, with the net spin free. The atoms were held in that search, so it can miss a state that is lower only once they have moved. For the states that count it found none more than 0.03 eV lower.", "With r²SCAN, VASP also relaxed the states that are stable or nearly so in a larger supercell, of 140 atoms whose images lie 13.6 Å apart, and corrected them likewise. That changed their energies by −0.03 eV at +1. In that cell they and the perfect crystal were last relaxed with four k-points in place of one, which by itself changed their energies by up to 0.01 eV. HSE06 wasn't run in that cell, and its energies at those charges are given the same changes. Any other charge takes the change of the nearest one that was repeated.", "As the Fermi level rises through the gap, the defect's charge goes from +1 to 0. (+1/0) is shallow: no deeper state of its electron was found, and a hydrogen-like model with a calculated band mass of 0.062 free-electron masses binds it by under 0.01 eV. No negative state was found to be stable in the gap.", "Counting from the valence-band top, the study from r²SCAN's energies, in the same gap, has (+1/0) shallow, under 0.01 eV from the conduction-band bottom by a hydrogen-like model.", "In HSE06 some of the charge is in a band at a charge of 0, so that state is left out.", "The defect's own relaxation in HSE06 gained 0.00 eV at +1.", "These further numbers aren't settled. A state at a charge of 0 isn't counted, since some of the charge is in a band. If it is counted, then by HSE06's own states, at +1 and 0, (+1/0) lies 0.99 eV inside the conduction band. The energy of so spread an electron depends on the cell. At its one k-point, the perfect crystal's lowest empty level lies 1.30 eV above the conduction-band bottom, and the electron gains up to 0.12 eV by exchange with itself.", "A shallow level's depth isn't the hybrid's own, since the model takes the mass and permittivity that the study in r²SCAN used."], "on DD-RSH-CAM": ["Our DFT code then relaxed the perfect cell and two of the defect's structures in DD-RSH-CAM, on the same lattice. The perfect cell's atoms hardly moved. The valence-band top and the gap of 0.68 eV are DD-RSH-CAM's by our DFT code for the crystal's own cell, whose atoms were relaxed likewise, but on a k-mesh and with its symmetry kept. That hardly changed the gap. DD-RSH-CAM's share of exact exchange falls from 100% at short range to 14% at long range, which is the inverse of the crystal's electronic permittivity, and is half way between at 0.4 Å.", "At each structure's end our DFT code searched for a lower electronic state, with the net spin free. The atoms were held in that search, so it can miss a state that is lower only once they have moved. For the states that count it found none more than 0.03 eV lower.", "With r²SCAN, VASP also relaxed the states that are stable or nearly so in a larger supercell, of 140 atoms whose images lie 13.6 Å apart, and corrected them likewise. That changed their energies by −0.03 eV at +1. In that cell they and the perfect crystal were last relaxed with four k-points in place of one, which by itself changed their energies by up to 0.01 eV. DD-RSH-CAM wasn't run in that cell, and its energies at those charges are given the same changes. Any other charge takes the change of the nearest one that was repeated.", "As the Fermi level rises through the gap, the defect's charge goes from +1 to 0. (+1/0) is shallow: no deeper state of its electron was found, and a hydrogen-like model with a calculated band mass of 0.062 free-electron masses binds it by under 0.01 eV. No negative state was found to be stable in the gap.", "Counting from the valence-band top, the study from r²SCAN's energies, in HSE06's gap of 0.7 eV, has (+1/0) shallow, under 0.01 eV from the conduction-band bottom by a hydrogen-like model.", "In DD-RSH-CAM some of the charge is in a band at a charge of 0, so that state is left out.", "The defect's own relaxation in DD-RSH-CAM gained 0.00 eV at +1.", "These further numbers aren't settled. A state at a charge of 0 isn't counted, since some of the charge is in a band. If it is counted, then by DD-RSH-CAM's own states, at +1 and 0, (+1/0) lies 1.03 eV inside the conduction band. The energy of so spread an electron depends on the cell. At its one k-point, the perfect crystal's lowest empty level lies 1.47 eV above the conduction-band bottom, and the electron gains up to 0.24 eV by exchange with itself.", "A shallow level's depth isn't the hybrid's own, since the model takes the mass and permittivity that the study in r²SCAN used."]}, "run_times": ["HSE06 single point, with a search for lower states, in our DFT code (72 atoms): 283 s on 8 vCPUs (AMD EPYC).", "HSE06 relaxation, with a search for lower states, in our DFT code, 3 runs (72 atoms): 118 to 612 s each on 8 vCPUs (AMD EPYC).", "HSE06 band edges of the host in our DFT code (4 atoms): 7 s on 16 vCPUs (AMD EPYC).", "HSE06 relaxation of the host's own cell in our DFT code (4 atoms): 11 s on 8 vCPUs (AMD EPYC).", "DD-RSH-CAM single point, with a search for lower states, in our DFT code (72 atoms): 389 s on 8 vCPUs (AMD EPYC).", "DD-RSH-CAM relaxation, with a search for lower states, in our DFT code, 3 runs (72 atoms): 257 to 1,088 s each on 8 vCPUs (AMD EPYC, Intel Xeon).", "DD-RSH-CAM band edges of the host in our DFT code, 2 runs (4 atoms): 10 to 19 s each on 16 vCPUs (AMD EPYC, Intel Xeon).", "DD-RSH-CAM relaxation of the host's own cell in our DFT code (4 atoms): 12 s on 8 vCPUs (AMD EPYC).", "HSE06 single point of a reference in our DFT code, 2 runs (1 to 2 atoms): 24 to 26 s each on 8 vCPUs (AMD EPYC).", "r²SCAN single point, with a search for lower states, in our DFT code, 2 runs (72 atoms): 39 to 64 s each on 8 vCPUs (AMD EPYC, Intel Xeon).", "r²SCAN single point of a reference in our DFT code, 2 runs (1 to 2 atoms): 5 s each on 8 vCPUs (AMD EPYC)."]}